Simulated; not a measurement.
{"property": "core-level binding energies and their shifts (XPS)", "surface": "bare Ir(111)", "species": "HI (hydrogen iodide), adsorbed whole. Its I is bonded to 1 Ir of the surface.", "structure_from": "r²SCAN+rVV10 in our DFT code relaxed it, after a search with a learned potential. It's the lowest structure found in which the adsorbate stays whole, but the search also met a lower product of a reaction. In that functional it lies at -0.78 eV from the clean slab and the free adsorbate.", "series": ["Core levels after adsorption of the hydrogen halides on bare Ir(111), changing the halogen", "Core levels after adsorption of HI on the close-packed faces of bare metals, changing the metal"], "slab": "The slab was cut from the bulk crystal, with 4 atomic layers. The lowest 2 are held at the bulk's places. Here its cell has 64 Ir, I and H in all, on 1.02 nm², which makes 0.98 of the added species per nm².", "definition": "A binding energy is the energy that takes one electron out of that atom's core shell, with the other electrons relaxed and the nuclei held, as in the main line of an X-ray photoelectron spectrum (XPS). It counts from the Fermi level. For a shift from a gas, the clean face's work function is added. A shift is this line less the other, so that a positive one is a higher binding energy. Its initial-state part is the change in the depth of the shell's Kohn–Sham level without a hole, and its final-state part is the rest, which is negative where the hole is better screened. Satellites, multiplets and vibrations are left out.", "method": "Plane-wave PAW DFT in VASP 6.6.1, in r²SCAN, RPBE and PBEsol, all on that one structure, with a cutoff of 450 eV, real-space projectors, Gaussian smearing of 0.15 eV, a shifted 3×3 mesh, and the Coulomb kernel cut off across the vacuum. The PAW files are Ir, I and H. Each energy is the difference of two self-consistent total energies, with and without the hole (ΔSCF). The hole is spherical and has no spin, and the rest of the core is frozen. The runs have no spin. The electron goes to the Fermi level. Our own classical correction, for a charge and its mirror image with the calculated dipole, takes out the repulsion of the hole's periodic images. Charges are Bader's, from critic2, and count the hole's own. They're only a rough guide to a shift, since a hole makes its atom's basin swell, and the border between two atoms of one element moves easily. So a species' gain of Bader electrons overstates what the hole draws from the slab, most of all where its atom is bonded to the surface. A bond here is a distance within about 0.4 Å of the sum of two covalent radii.", "scale": "The calculation gives only differences, so each functional is made to match one measured line of each element, which no shift depends on: I 3d5/2 at 627.56 eV in HI gas (as given by Beach, 1985); Ir 4f7/2 at 60.8 eV from the Fermi level in iridium (as given by the X-Ray Data Booklet).", "known_errors": "Our lab check was on faces of metals, clean and with atoms or small molecules. r²SCAN missed 19 measured shifts of the substrate's own top atoms by 0.07 eV on average, or 20% of their mean size (RPBE by 0.06 eV and PBEsol by 0.06 eV), and by 0.1 at most, and had the right sign in 15 of the 15 of 0.2 eV or more. It missed 34 binding energies by 0.20 eV on average, or 0.05% (RPBE by 0.26 eV and PBEsol by 0.27 eV), and by 0.7 at most. In a change of those from one species or surface to another it missed by 0.29 eV, or 23% of the changes' mean size. That met our own marks. It had no case like this one, with such a species on this sort of substrate, so these values' errors may be larger. On the molecules by which we chose the PAW files, r²SCAN's shifts differed on average from those of all-electron PySCF, whose whole core relaxes, by 0.05 eV for I (1%; 3 molecules; 0.32 eV in the final-state part alone). No all-electron calculation has tested the frozen core of Ir. In tests on Al, Cu or Ru, a line moved by 0.02 eV on average and 0.07 at most with the holes twice as far apart, at the same coverage (6 holes, in PBEsol); by 0.01 eV on average and 0.02 at most with a finer k-mesh (6 holes, in PBEsol); by 0.04 eV on average and 0.14 at most with a cutoff of 600 eV and exact projectors (6 holes, in r²SCAN). At the top of a tall species the holes' distance moved one by 0.11 eV. No thicker slab of a metal was tested. No shift of a surface species from a free molecule was checked against measurements, and such a one also has the error of the face's vacuum level. The lines are for this coverage, and include the field of the species in the other cells. In three PBEsol tests outside metals, a quarter of the coverage moved a line by 0.14 to 0.37 eV, or 14 to 27% of the species' change to the vacuum level. A line also depends on its structure: bonds 0.02 Å shorter moved one molecule's Hf 4f by 0.22 eV.", "substrate": {"about": "Its own lines are of a hole in a supercell of 64 atoms of the bulk crystal, at the slab's calculated lattice. The scales' crystals have lattices of their own, so even a pure metal's line can differ a little from the one that sets its scale.", "binding_energy_eV": {"Ir 4f7/2": {"r²SCAN": 60.81, "RPBE": 60.81, "PBEsol": 60.81}}, "clean_face's_work_function_eV": {"r²SCAN": 5.56, "RPBE": 5.35, "PBEsol": 5.64}, "work_function_with_the_species_in_r²SCAN_eV": 4.72}, "lines": [{"line": "I 3d5/2", "atom": "I1", "which_is": "I in HI, bonded to H, and to Ir of the surface", "atoms_like_it_with_itself": 1, "bond_lengths_ang": {"H": [1.64], "surface Ir": [2.66]}, "height_over_the_clean_face's_outermost_heavy_atom_ang": 2.7, "binding_energy_eV": {"r²SCAN": 620.77, "RPBE": 620.72, "PBEsol": 620.67}, "shifts": [{"from": "free HI's I bonded to H", "eV": {"r²SCAN": -1.23, "RPBE": -1.49, "PBEsol": -1.25}, "initial-state_part_in_r²SCAN_eV": 2.24, "final-state_part_in_r²SCAN_eV": -3.47}], "in_r²SCAN": {"bader_charge_without_and_with_the_hole_e": [0.28, 0.4], "species'_gain_of_bader_electrons_with_the_hole": 0.77, "correction_for_the_hole's_images_already_included_eV": -0.01}}, {"line": "Ir 4f7/2", "atom": "Ir2", "which_is": "surface Ir bonded to 9 Ir, and to I of the species", "atoms_like_it_with_itself": 1, "bond_lengths_ang": {"Ir": "2.72 to 2.75", "species I": [2.66]}, "height_over_the_clean_face's_outermost_heavy_atom_ang": 0.1, "binding_energy_eV": {"r²SCAN": 60.57, "RPBE": 60.57, "PBEsol": 60.58}, "shifts": [{"from": "the substrate's own line", "eV": {"r²SCAN": -0.23, "RPBE": -0.24, "PBEsol": -0.23}, "initial-state_part_in_r²SCAN_eV": -0.31, "final-state_part_in_r²SCAN_eV": 0.08}], "in_r²SCAN": {"bader_charge_without_and_with_the_hole_e": [-0.09, -0.23], "correction_for_the_hole's_images_already_included_eV": 0.0}}], "agreement_of_the_functionals": {"shifts_whose_sign_they_agree_on": 2, "shifts_whose_sign_they_disagree_on": 0, "their_mean_span": "0.13 eV, or 18% of the shifts' mean size"}, "clean_face's_top_atoms'_binding_energies_in_r²SCAN_eV": ["Ir bonded to 9 Ir, 0.0 Å deep: 60.34", "Ir bonded to 12 Ir, 2.2 Å deep: 60.96"], "structure": {"about": "In Å, with z along the outward normal. The atoms with lines are numbered, and the rest of the species and the slab's nearest atoms follow.", "cell_ang": [[10.844, 0.0, 0.0], [-5.422, 9.391, 0.0], [0.0, 0.0, 20.0]], "atoms": ["I1 0.00 0.00 0.00", "Ir2 0.05 -0.17 -2.66", "H 0.39 -1.53 0.45", "Ir 0.05 -1.72 -4.89", "Ir 1.40 0.62 -4.89", "Ir -1.30 0.62 -4.89", "Ir 1.42 -2.53 -2.74", "Ir -1.32 -2.53 -2.74", "Ir 2.79 -0.17 -2.74", "Ir 1.41 2.21 -2.74", "Ir -2.69 -0.17 -2.74", "Ir -1.32 2.21 -2.74"]}, "run_times": ["the ground state of a slab in VASP, in PBEsol and then RPBE and then r²SCAN (66 atoms): 2,294 s on 16 vCPUs (AMD EPYC).", "a core hole of a slab in VASP, in PBEsol and then RPBE and then r²SCAN, 2 runs (66 atoms): 1,787 to 2,156 s each on 16 vCPUs (AMD EPYC)."]}